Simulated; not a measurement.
{"film": "amorphous In–Ga–Zn oxide (In:Ga:Zn = 2:1:3)", "defect": "one added H", "method": "Plane-wave PAW DFT in VASP 6.6.1, with the potentials In_d, Ga_d_GW, Zn, O and H, at 450 eV, in a periodic amorphous cell of about 72 metal atoms, made self-consistent at the one k-point (¼, ¼, ¼). Each run begins with a rough one in PBEsol, which in a charged cell gives a BRMIX warning, as it starts from neutral atoms. Every run is a single point at a structure that r²SCAN relaxed in our DFT code, in a cell that a learned potential had quenched. A defect's structure is a minimum from a search about one site. It needn't be the lowest there, nor its charge the stable one. The cell has one defect for about 100 O, and a uniform background cancels any charge. Its O are matched to the perfect film's by the least movement, which also names any vacant site, and a distance from the defect is from the nearest of that site and its H. r²SCAN and LAK are meta-GGAs, and HSE06 is a screened hybrid. A shift is a core electron's binding energy, as XPS sees it, less its element's mean in the perfect cell. An initial-state shift has no hole, and is that of the depth of r²SCAN's 1s level, for the metals too. A shift with the hole comes from the cost in total energy of taking an electron from one atom's O 1s, In 3d, Ga 2p or Zn 2p shell and out of the cell, while the valence electrons relax, without spin, and the atoms and the other core electrons are held. That cost less the 1s level's depth is set against its mean over eight O, or two atoms of that metal, drawn at random from the perfect cell, and the difference is added to the initial-state shift. A defect's cell is aligned with the perfect one on the levels of the half of the atoms that lie furthest from the defect. The atoms described are any hydroxyl's O, the nearest metal to any H on metal and, where electrons are trapped, the nearby metal or pair of metals whose spheres gain most s electrons in r²SCAN. Beside an H, those must also match the metals that hold the electrons in our DFT code. If that leaves no O or no metal, the most changed one is added, which is that within 4 Å whose 1s level the defect moves most, up or down. In, Ga and Zn count as bonded to O within 2.65, 2.35 and 2.5 Å, and to H within 2.45, 2.2 and 2.25, and H to O within 1.3.", "film's_making": "The film is modelled by 7 cubic, periodic and stoichiometric cells of 162 atoms, with no surface and no hydrogen of their own. A learned potential cooled each from a melt, at 10 K/ps from 1,900 to 700 K, at no pressure. 3 more of this film's cells were dropped for beginning to crystallise. r²SCAN relaxed the cells to zero pressure, though a cube keeps a shear stress of about 1 GPa, and aged them: it put a vacancy (neutral, and +2) or a proton at each O, or a hydride beside each metal atom, relaxed, undid that and relaxed again, and kept any form that was over 0.04 eV lower with no O–O or metal–metal bond. A wider search can still find lower ones. A sputtered or ALD film isn't made so, and its structure may differ.", "known_errors": "An initial-state shift can have the wrong sign beside a defect: in our first 450 or so defects, r²SCAN's hole added 0.4 to 1.0 eV at a hydroxyl, and took 0.3 to 1.0 eV from a metal with trapped electrons, 0.2 ± 0.1 from a hydride's metal and 0.1 ± 0.2 from an O beside a vacancy. Beside a charged defect that was alone, with no free carriers, the shifts would be roughly 0.2 eV higher for each positive charge and lower for each negative one, which can be 100% of them, and that isn't added. The few drawn atoms leave the zero of the shifts with a hole unsure by about 0.04 eV, or 8% of a shift of 0.5 eV. In five defects' cells, a cutoff of 600 eV or four k-points moved r²SCAN's shifts by at most 0.01 eV, or 2% of their mean size. Between gases, such shifts were within about 5% of those of PySCF with all electrons, though each metal had only two or three gases. No larger cell was tried, and no second code has repeated a film.", "lab_check": "Against hydroxyls' measured O 1s shifts in eight crystalline hydroxides and oxyhydroxides, r²SCAN's were 14% (0.16 eV) off on average, mostly too small, which passes our bar of 25%. LAK's and HSE06's were 12% off. In amorphous InGaZnO₄, ZnGa₂O₄ and ZnAl₂O₄, seven separations of O 1s from a metal's line, less the same in that metal's own oxide, were 92% (0.23 eV) off in r²SCAN, which misses that bar, though the sources themselves scatter by 0.1 to 0.3 eV. The shifts of metal–metal bonds in GaSe and InSe had the right sign and were 33% too small, but are too few for a test. No shift at a vacancy or a hydride was checked.", "series": "XPS shifts: added H atoms in amorphous In–Ga–Zn oxide (In:Ga:Zn = 2:1:3)", "cell": {"name": "cell 2, site 126", "atoms_with_no_defect": "In24 Ga12 Zn36 O90", "side_Å": 12.63, "film's_density_g/cm³": 6.06}, "charge": "−1", "hydrogen_is": "H on metal", "atoms_within_4_Å_of_the_defect_or_described_below,_by_their_numbers_in_this_cell,_xyz_in_Å": "H 162: 0.00 0.00 0.00; Ga 31: -0.76 1.39 -0.01; Ga 26: 1.58 -1.15 0.19; O 87: 2.15 0.56 0.96; O 100: 0.66 -1.08 2.23; O 114: -2.45 0.83 -0.33; Zn 47: 0.99 0.82 -2.29; O 139: 1.90 -0.77 -1.68; O 105: 0.38 -2.57 -0.52; O 121: -0.25 2.19 -1.61; O 134: -0.67 2.46 1.49; Zn 38: 1.37 0.72 2.72; O 74: -1.03 -0.43 -2.93; In 8: -1.14 -3.04 0.75; O 126: -2.25 -1.70 1.80; Zn 69: 2.60 2.18 0.03; Zn 61: -0.85 -2.43 -2.35; Zn 36: -0.95 -1.03 3.23; O 77: -2.35 -2.46 -1.14; In 11: -3.03 -0.34 -2.01; In 19: -3.41 0.10 1.41; O 88: 2.89 1.59 -1.78; O 149: 2.69 -2.51 0.90", "about_this_form": ["This form came from a search for H on metal, which usually isn't the lowest at this charge: in r²SCAN a hydroxyl beside a metal–metal bond is often lower."], "atoms": [{"line": "O 1s of atom 87", "is": "the most changed O within 4 Å", "neighbours_(and_how_many_O_each_metal_has)": "Zn at 1.92 Å (4 O), Zn at 1.94 Å (4 O), Ga at 1.95 Å (5 O), Zn at 2.05 Å (5 O)", "from_the_defect_Å": 2.42, "in_the_perfect_film": "Ga at 1.93 Å (4 O), Zn at 1.97 Å (4 O), Ga at 2.01 Å (5 O), Zn at 2.19 Å (5 O)", "moved_from_there_Å": 1.05, "initial-state_shift_in_r²SCAN_eV": -0.29, "of_which_the_change_from_the_perfect_film_eV": -0.72, "shift_with_the_hole_eV": {"r²SCAN": -0.2, "LAK": -0.25, "HSE06": -0.24}}, {"line": "Ga 2p of atom 31", "is": "the nearest metal to an H on metal", "neighbours": "O at 1.81, 1.84 and 1.87 Å; H at 1.58 Å; nearest metal Zn at 2.93 Å", "from_the_defect_Å": 1.58, "in_the_perfect_film": "O at 1.79, 1.82, 1.86 and 1.93 Å; nearest metal Zn at 2.95 Å", "moved_from_there_Å": 0.28, "initial-state_shift_in_r²SCAN_eV": -0.1, "of_which_the_change_from_the_perfect_film_eV": 0.0, "shift_with_the_hole_eV": {"r²SCAN": -0.24, "LAK": -0.29, "HSE06": -0.27}}], "other_atoms_within_4_Å": {"columns": "the atom (and its neighbours), its distance from the defect in Å, its initial-state shift in r²SCAN, and the change in that from the perfect film, in eV", "rows": ["Ga 26 (5 O and 1 H, was 5 O) 1.97 -0.09 -0.14", "O 100 (InGaZn2) 2.56 -0.63 -0.10", "O 114 (In2Ga) 2.61 -0.44 -0.15", "Zn 47 (5 O) 2.63 0.12 0.12", "O 139 (Ga2Zn2, was GaZn2) 2.65 -0.36 0.19", "O 105 (In2GaZn) 2.65 -0.02 -0.06", "O 121 (GaZn3) 2.73 0.26 -0.06", "O 134 (Ga2Zn) 2.95 0.27 0.21", "Zn 38 (4 O, was 5 O) 3.13 0.27 0.18", "O 74 (InGaZn2) 3.14 0.18 0.06", "In 8 (5 O) 3.34 -0.12 0.11", "O 126 (In2Zn2) 3.35 -0.06 0.16", "Zn 69 (4 O) 3.39 0.07 -0.13", "Zn 61 (5 O) 3.49 0.10 -0.02", "Zn 36 (4 O) 3.52 -0.10 -0.04", "O 77 (In3Zn) 3.59 -0.22 -0.04", "In 11 (6 O) 3.65 0.21 -0.07", "In 19 (5 O, was 6 O) 3.70 0.24 0.17", "O 88 (GaZn3) 3.75 0.10 -0.07", "O 149 (InGaZn) 3.79 -0.83 -0.15"]}, "initial-state_shifts_in_r²SCAN_of_the_cell's_90_O": {"mean_change_from_the_perfect_film_of_the_12_within_4_Å_eV": -0.06, "greatest_eV": {"here": 0.8, "at_the_same_sites_in_the_perfect_film": 0.79}, "number_over_+0.8_eV": {"here": 0, "at_the_same_sites_in_the_perfect_film": 0}}, "rough_addition_to_the_shifts_beside_the_defect_if_it_were_alone,_with_no_background_or_free_carriers,_as_a_point_charge_in_the_film's_calculated_static_permittivity_eV": -0.18, "mean_seconds_for_one_hole_on_16_vCPUs,_with_the_last_two_starting_from_r²SCAN's_orbitals": {"the start in PBEsol": 254, "r²SCAN": 402, "LAK": 481, "HSE06": 2540}, "run_times": ["r²SCAN ground state, with core levels and field gradients, in VASP, 2 runs (162 to 163 atoms): 801 to 1,687 s each on 16 vCPUs (Intel Xeon).", "single points with a core hole in r²SCAN, then LAK, then HSE06, in VASP, 2 runs (163 atoms): 3,226 to 4,130 s each on 16 vCPUs (Intel Xeon).", "LAK ground state, with core levels and field gradients, in VASP (163 atoms): 1,023 s on 16 vCPUs (Intel Xeon).", "HSE06 ground state, with core levels and field gradients, in VASP (163 atoms): 3,002 s on 16 vCPUs (AMD EPYC)."]}